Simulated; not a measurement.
{"material": "Hf0.5Zr0.5O2 with Be on 3.12% of the cation sites and compensating vacancies on 1.56% of the O sites, as a (111) film at -2% biaxial strain", "series": ["Hf0.5Zr0.5O2 with 1 X on cation sites and 1 anion vacancy, in a cell of 32 formula units, as a (111) film at -2% strain: the element X changes", "Hf0.5Zr0.5O2 with 1 Be on cation sites and 1 anion vacancy, in a cell of 32 formula units, as a (111) film: the strain changes", "Fluorite oxides with 1 Be on cation sites and 1 anion vacancy, in a cell of 32 formula units, as a (111) film at -2% strain: the host changes"], "method": "Plane-wave PAW DFT in our DFT code, with static nuclei, in a neutral periodic cell of 32 formula units, Zr16Hf15BeO63. Structures were searched with the learned potential PET-MAD, which also proposed the steps, and relaxed on r²SCAN+rVV10's forces at the k-point (¼, ¼, ¼). Values in r²SCAN, PBEsol and LDA are each relaxed again in that functional, on its own lattice, and HSE06's are single points on the r²SCAN+rVV10 structures. Energies, gaps and charges are taken on four k-points that include Γ, after a search for lower electronic states, which also tries spin in the main method, and in the others if the gap is narrow. A gap is between the last filled and the first empty level there, a defect's included. The smooth cutoff is centred at 570 eV, or 510 eV in HSE06. The film is a bulk cell with no surfaces, whose plane is held at this strain from the same composition's stress-free polar phase (positive is tensile). It can stretch and shear out of that plane. The polar phase's long axis is a, its polar and spacer layers alternate along b, and its polar axis is c. Space groups are those of the pure oxides. The starting state was tested for a plateau by relaxing its atoms further, towards 0.001 eV/Å, and then its cell if they moved, and any fall of over 0.5 meV per formula unit was kept. The reversed states and any minimum on a route weren't tested so. The cations are in one fixed quasi-random arrangement. VASP 6.6.1 repeated the r²SCAN+rVV10 points at (¼, ¼, ¼) and 600 eV. Coordinations are Hoppe's effective ones, with their weighted bond lengths. The dopants' and vacancies' sites aren't searched again in the reversed state, so it can differ in energy. Uniform reversal is a climbing elastic band on which the rows of anions along c are held in step, as is the ions' net shift along a and b. The atoms are otherwise free. A barrier is its top over the starting state. That top wasn't tested for a second unstable direction, so a lower way may lie beside it. The polarisation is half the charge that a reversal moves along c, by Berry phases. Those phases, and the images' and the reversed state's energies, are at (¼, ¼, ¼). The steepest slope is the field along c at which the band's own path would run downhill throughout. Nothing is relaxed in a field, so it only estimates the intrinsic coercive field. Real films switch by nuclei and moving walls, at lower fields. The free path holds no atoms, and its barrier depends on the cell's size. It was searched with PET-MAD, on which its way between the saddles rests. The other methods have only the saddle that is highest in the main one.", "known_errors": ["The checks against measurements give mean differences, for r²SCAN+rVV10 unless another method is named. Our marks were set beforehand. A value's is in brackets, and changes between compositions or stresses have to be within 50% of their size, with 80% going the right way.", "The polarisation by the tetragonal route, against spontaneous ones inferred from Y-doped HfO2 films: 12% off on 3 values (mark 20%). This met our marks.", "That polarisation, against √3 times the remanent one of (111) HfO2 films with Ce, Y or Zr: 2.1 times as large on 5 values (mark 20%); the changes are 46% off; 2 of 2 go the right way. This missed our marks. A remanent value counts only the part of a film that is polar and switches.", "The steepest slope of a uniform reversal's energy against its polarisation, on the route where it's least, against the coercive fields along c of (111) HfO2 films with Ce, Y or Zr: 7.7 times as large on 5 values (mark 50%). This missed our marks. Films switch by nuclei and moving walls.", "Barriers have no measured values. Other dopants weren't checked, nor the effects of vacancies or strain.", "VASP's r²SCAN+rVV10 differs by 4% on 22 barriers (of 74 meV per formula unit on average).", "In undoped crystals, on 24 barriers (of 106 meV per formula unit on average), the differences from the RPA are 5% for r²SCAN+rVV10, 7% for r²SCAN, 5% for PBEsol, 9% for LDA and 12% for HSE06.", "The free path is searched twice, the second time harder, and the lower sound one is kept. ", "Our DFT code warns that the Berry phases' mesh is coarse, but 2×2×4 k-points changed 15 polarisations by 0.3% at most.", "Another quasi-random arrangement of the dopants changed 48 uniform barriers by 11% on average, and 37 meV per formula unit at most."], "starting_state": {"r²SCAN+rVV10": {"a_b_c_A": [5.209, 5.002, 5.04], "angles_deg": [88.6, 88.6, 88.5], "volume_per_cation_site_A3": 32.79, "by_element": {"Be": {"coordination": 3.7, "bond_A": 1.691, "bader_charge_e": 1.77}, "Hf": {"coordination": 6.7, "bond_A": 2.114, "bader_charge_e": 2.72}, "Zr": {"coordination": 6.7, "bond_A": 2.133, "bader_charge_e": 2.68}, "O": {"coordination": 3.3, "bond_A": 2.103, "bader_charge_e": -1.36}}, "mean_anion_shifts_from_fluorite_A": {"tetragonal_along_a": 0.34, "polar_along_c": 0.261, "antipolar_along_c": 0.292}, "mean_stress_in_the_plane_GPa": -6.6}, "gap_eV": {"r²SCAN+rVV10": 4.33, "HSE06": 5.51}}, "uniform_reversal": {"by the tetragonal structure": {"motion": "The threefold oxygens go back through their fluorite sites, and the same layers end polar.", "barrier_meV_per_formula_unit": {"r²SCAN+rVV10": 36.8, "HSE06": 29.1, "r²SCAN+rVV10 in VASP": 37.8}, "polarisation_uC_per_cm2": {"r²SCAN+rVV10": 45.7, "r²SCAN": 43.4, "PBEsol": 46.3, "LDA": 47.3}, "steepest_slope_as_a_field_there_and_back_MV_per_cm": {"r²SCAN+rVV10": [14.5, 7.5], "r²SCAN": [14.0, 7.0], "PBEsol": [15.0, 7.2], "LDA": [14.3, 8.7]}, "reversed_state's_energy_meV_per_formula_unit": {"r²SCAN+rVV10": 19.0, "r²SCAN": 17.2, "PBEsol": 17.2, "LDA": 17.1}, "r²SCAN+rVV10": {"tetragonal_minimum": "a distorted one, in which only 48% of the Hf and Zr that could have eight bonds keep them", "note": "A structure on the way lies below both polar states, so they're only metastable against it.", "polarisation_normal_to_the_film_uC_per_cm2": 27.3, "anions'_mean_travel_against_the_cations_A": 0.481, "effective_charge_of_an_anion_over_that_travel_e": -1.97, "images": {"charge_switched_uC_per_cm2": [0.0, 7.4, 14.1, 20.2, 32.5, 46.6, 58.4, 62.8, 68.4, 74.6, 81.0, 86.2, 91.5], "energy_meV_per_formula_unit": [0.0, 9.2, 28.7, 36.8, 27.4, 6.2, -3.1, 1.3, 11.0, 18.5, 21.3, 20.4, 19.0], "largest_force_left_eV_per_A": 0.05}}, "top": {"r²SCAN+rVV10": {"a_b_c_A": [5.196, 5.037, 5.053], "angles_deg": [88.0, 88.5, 88.3], "volume_per_cation_site_A3": 33.02, "by_element": {"Be": {"coordination": 3.8, "bond_A": 1.692, "bader_charge_e": 1.77}, "Hf": {"coordination": 6.4, "bond_A": 2.107, "bader_charge_e": 2.73}, "Zr": {"coordination": 6.4, "bond_A": 2.124, "bader_charge_e": 2.69}, "O": {"coordination": 3.1, "bond_A": 2.095, "bader_charge_e": -1.36}}, "mean_anion_shifts_from_fluorite_A": {"tetragonal_along_a": 0.315, "polar_along_c": 0.15, "antipolar_along_c": 0.142}, "mean_stress_in_the_plane_GPa": -6.6}, "gap_eV": {"r²SCAN+rVV10": 4.36, "HSE06": 5.53}}}, "with the layers changing roles": {"motion": "The spacer layers turn polar as the polar ones turn into spacers. Halfway is the Pbcn structure, or the tetragonal one where the antipolar shift vanishes.", "barrier_meV_per_formula_unit": {"r²SCAN+rVV10": 39.5, "r²SCAN": 33.7, "PBEsol": 37.0, "LDA": 39.1, "HSE06": 28.7, "r²SCAN+rVV10 in VASP": 41.1}, "polarisation_uC_per_cm2": {"r²SCAN+rVV10": 51.9, "r²SCAN": 49.5, "PBEsol": 52.1, "LDA": 54.4}, "steepest_slope_as_a_field_there_and_back_MV_per_cm": {"r²SCAN+rVV10": [10.0, 6.8], "r²SCAN": [8.9, 5.6], "PBEsol": [9.4, 5.9], "LDA": [10.2, 6.6]}, "reversed_state's_energy_meV_per_formula_unit": {"r²SCAN+rVV10": 14.2, "r²SCAN": 11.7, "PBEsol": 15.8, "LDA": 19.0}, "antipolar_shift_near_halfway_A": {"r²SCAN+rVV10": 0.06, "r²SCAN": 0.06, "PBEsol": 0.05, "LDA": 0.02}, "r²SCAN+rVV10": {"polarisation_normal_to_the_film_uC_per_cm2": 31.0, "anions'_mean_travel_against_the_cations_A": 0.54, "effective_charge_of_an_anion_over_that_travel_e": -2.0, "images": {"charge_switched_uC_per_cm2": [0.0, 6.2, 12.5, 18.9, 26.2, 31.9, 42.3, 48.2, 52.2, 54.5, 61.0, 65.7, 74.4, 79.4, 85.6, 91.9, 97.9, 103.8], "energy_meV_per_formula_unit": [0.0, 4.9, 15.9, 28.5, 37.1, 38.8, 35.1, 31.3, 27.3, 23.1, 26.1, 34.9, 39.6, 38.5, 33.5, 25.6, 18.0, 14.2], "largest_force_left_eV_per_A": 0.08}}, "top": {"r²SCAN+rVV10": {"a_b_c_A": [5.232, 5.041, 5.066], "angles_deg": [87.9, 88.0, 87.8], "volume_per_cation_site_A3": 33.33, "by_element": {"Be": {"coordination": 3.0, "bond_A": 1.568, "bader_charge_e": 1.76}, "Hf": {"coordination": 6.3, "bond_A": 2.107, "bader_charge_e": 2.73}, "Zr": {"coordination": 6.4, "bond_A": 2.129, "bader_charge_e": 2.69}, "O": {"coordination": 3.1, "bond_A": 2.095, "bader_charge_e": -1.36}}, "mean_anion_shifts_from_fluorite_A": {"tetragonal_along_a": 0.31, "polar_along_c": -0.122, "antipolar_along_c": 0.121}, "mean_stress_in_the_plane_GPa": -4.5}, "gap_eV": {"r²SCAN+rVV10": 4.45, "HSE06": 5.63}}}, "across the cation planes": {"motion": "The threefold oxygens go on through a plane of cations, by the Pbcm structure. That moves charge the opposite way to the other two routes.", "barrier_meV_per_formula_unit": {"r²SCAN+rVV10": 124.4, "r²SCAN": 134.9, "PBEsol": 126.2, "LDA": 122.7, "HSE06": 148.1, "r²SCAN+rVV10 in VASP": 127.0}, "polarisation_uC_per_cm2": {"r²SCAN+rVV10": 63.0, "r²SCAN": 64.4, "PBEsol": 63.1, "LDA": 63.0}, "steepest_slope_as_a_field_there_and_back_MV_per_cm": {"r²SCAN+rVV10": [14.3, 15.7], "r²SCAN": [15.4, 16.7], "PBEsol": [15.5, 17.0], "LDA": [15.8, 17.5]}, "reversed_state's_energy_meV_per_formula_unit": {"r²SCAN+rVV10": 5.4, "r²SCAN": 5.2, "PBEsol": 5.2, "LDA": 5.3}, "r²SCAN+rVV10": {"polarisation_normal_to_the_film_uC_per_cm2": 37.6, "anions'_mean_travel_against_the_cations_A": 0.658, "effective_charge_of_an_anion_over_that_travel_e": -1.99, "images": {"charge_switched_uC_per_cm2": [0.0, 4.9, 10.8, 23.5, 43.2, 67.2, 82.8, 96.5, 108.6, 118.5, 126.1], "energy_meV_per_formula_unit": [0.0, 14.4, 13.9, 38.9, 94.7, 124.4, 111.4, 77.2, 38.4, 13.2, 5.4], "largest_force_left_eV_per_A": 0.05}}, "top": {"r²SCAN+rVV10": {"a_b_c_A": [5.217, 4.971, 4.986], "angles_deg": [89.5, 89.0, 88.7], "volume_per_cation_site_A3": 32.31, "by_element": {"Be": {"coordination": 3.0, "bond_A": 1.57, "bader_charge_e": 1.76}, "Hf": {"coordination": 6.2, "bond_A": 2.103, "bader_charge_e": 2.71}, "Zr": {"coordination": 6.2, "bond_A": 2.123, "bader_charge_e": 2.67}, "O": {"coordination": 3.0, "bond_A": 2.078, "bader_charge_e": -1.35}}, "mean_anion_shifts_from_fluorite_A": {"tetragonal_along_a": 0.365, "polar_along_c": 0.609, "antipolar_along_c": 0.609}, "mean_stress_in_the_plane_GPa": -4.8}, "gap_eV": {"r²SCAN+rVV10": 4.04, "HSE06": 5.21}}}}, "easiest_uniform_route": {"r²SCAN+rVV10": "by the tetragonal structure", "LDA": "by the tetragonal structure", "HSE06": "with the layers changing roles or by the tetragonal structure (within 2 meV)", "r²SCAN+rVV10 in VASP": "by the tetragonal structure"}, "lowest_free_path_found": {"search": "PET-MAD relaxed 14 paths, towards 3 reversed states. The one that was kept, by its r²SCAN+rVV10 top, began as the route by the tetragonal structure, taken as a moving front. It has 2 high summits in PET-MAD, of which r²SCAN+rVV10 refined 1.", "barrier_meV_per_formula_unit": {"r²SCAN+rVV10": 22.7, "r²SCAN": 20.1, "PBEsol": 20.4, "LDA": 20.3, "HSE06": 17.2, "r²SCAN+rVV10 in VASP": 23.3}, "PET-MAD": {"deepest_well_on_the_way_under_both_polar_states_meV_per_formula_unit": 9}, "r²SCAN+rVV10": {"barrier_eV_per_cell": 0.73, "barrier_over_the_lowest_uniform_one": 0.62, "rows_of_oxygen_at_the_top": {"under a fifth of the way": 4, "on their way": 4, "over four fifths of the way": 0}}, "top": {"r²SCAN+rVV10": {"a_b_c_A": [5.181, 5.039, 5.051], "angles_deg": [88.0, 88.7, 88.4], "volume_per_cation_site_A3": 32.93, "by_element": {"Be": {"bond_A": 1.69, "bader_charge_e": 1.77}, "Hf": {"coordination": 6.5, "bond_A": 2.109, "bader_charge_e": 2.73}, "Zr": {"coordination": 6.4, "bond_A": 2.127, "bader_charge_e": 2.69}, "O": {"coordination": 3.2, "bond_A": 2.095, "bader_charge_e": -1.36}}, "mean_anion_shifts_from_fluorite_A": {"tetragonal_along_a": 0.318, "polar_along_c": 0.172, "antipolar_along_c": 0.154}, "mean_stress_in_the_plane_GPa": -6.7}, "gap_eV": {"r²SCAN+rVV10": 4.36, "HSE06": 5.53}}}, "changes": {"from": "Hf0.5Zr0.5O2 with Be on 3.12% of the cation sites and compensating vacancies on 1.56% of the O sites, as a (111) film at 0% biaxial strain", "the barrier to uniform reversal by the tetragonal structure, in meV per formula unit": {"r²SCAN+rVV10": -6.8, "HSE06": -14.7, "methods_agree_on_the_sign": "yes"}, "the barrier to uniform reversal with the layers changing roles, in meV per formula unit": {"r²SCAN+rVV10": -11.6, "r²SCAN": -17.5, "PBEsol": -11.6, "LDA": -6.2, "HSE06": -21.3, "methods_agree_on_the_sign": "yes"}, "the barrier to uniform reversal across the cation planes, in meV per formula unit": {"r²SCAN+rVV10": -21.6, "r²SCAN": -22.4, "PBEsol": -20.8, "LDA": -23.1, "HSE06": -26.0, "methods_agree_on_the_sign": "yes"}, "the barrier on the lowest free path found, in meV per formula unit": {"r²SCAN+rVV10": -7.4, "r²SCAN": -10.4, "PBEsol": -8.1, "LDA": -5.3, "HSE06": -13.7, "methods_agree_on_the_sign": "yes"}, "the polarisation that reverses by the tetragonal structure, in μC/cm²": {"r²SCAN+rVV10": -1.1, "r²SCAN": -1.5, "PBEsol": -1.0, "LDA": -1.8, "methods_agree_on_the_sign": "yes"}, "the polarisation that reverses across the cation planes, in μC/cm²": {"r²SCAN+rVV10": -8.3, "r²SCAN": -8.1, "PBEsol": -7.9, "LDA": -7.9, "methods_agree_on_the_sign": "yes"}}, "r²SCAN+rVV10_structure_at_the_top_by_the_tetragonal_structure": {"cell_A": [[10.389, 0.198, 0.146], [0.11, 10.072, 0.146], [0.11, 0.198, 10.104]], "fractional_positions": {"Be": "0.0401 0.0531 0.0622", "Hf": "0.0118 0.0106 0.5010; 0.9899 0.2402 0.7638; 0.0124 0.5084 0.5014; 0.9909 0.7563 0.2481; 0.2594 0.2439 0.5051; 0.2663 0.7463 0.5043; 0.4868 0.2419 0.2513; 0.4839 0.2441 0.7466; 0.5053 0.4980 0.0032; 0.5079 0.4997 0.5036; 0.4846 0.7363 0.2539; 0.7376 0.0171 0.7529; 0.7603 0.2465 0.0064; 0.7660 0.2486 0.5086; 0.7417 0.7443 0.0253", "Zr": "0.9881 0.2484 0.2509; 0.0008 0.5073 0.0063; 0.0022 0.7445 0.7510; 0.2417 0.0064 0.2556; 0.2271 0.0017 0.7653; 0.2595 0.2445 0.0021; 0.2374 0.5100 0.2509; 0.2377 0.5009 0.7539; 0.2585 0.7474 0.0028; 0.5124 0.0032 0.0029; 0.5094 0.0061 0.5041; 0.4857 0.7423 0.7514; 0.7465 0.0091 0.2550; 0.7449 0.5065 0.2658; 0.7454 0.5081 0.7613; 0.7647 0.7501 0.5167", "O": "0.1424 0.1474 0.1369; 0.1110 0.1455 0.3833; 0.1381 0.1422 0.6376; 0.0949 0.1177 0.8997; 0.0829 0.4034 0.1598; 0.1701 0.4006 0.4105; 0.0789 0.3971 0.6582; 0.1565 0.3780 0.8990; 0.1328 0.6467 0.1275; 0.1108 0.6457 0.3777; 0.1411 0.6415 0.6279; 0.1059 0.6182 0.8763; 0.0782 0.9171 0.1596; 0.1745 0.9033 0.4191; 0.0774 0.9038 0.6599; 0.1436 0.8616 0.8916; 0.3945 0.1074 0.1364; 0.3582 0.1122 0.3855; 0.3878 0.1124 0.6348; 0.3528 0.1103 0.8848; 0.3304 0.3537 0.1579; 0.4214 0.3513 0.4107; 0.3315 0.3556 0.6533; 0.4138 0.3570 0.9041; 0.3881 0.6088 0.1324; 0.3587 0.6108 0.3818; 0.3917 0.6126 0.6305; 0.3546 0.6122 0.8813; 0.3276 0.8486 0.1657; 0.4266 0.8510 0.4137; 0.3274 0.8531 0.6631; 0.4176 0.8564 0.9137; 0.6435 0.1301 0.1252; 0.6097 0.1376 0.3746; 0.6359 0.1436 0.6238; 0.6003 0.1396 0.8764; 0.5832 0.3867 0.1569; 0.6664 0.3944 0.4139; 0.5811 0.4005 0.6653; 0.6647 0.3985 0.9119; 0.6321 0.6262 0.1401; 0.6085 0.6395 0.3879; 0.6429 0.6406 0.6390; 0.6042 0.6430 0.8921; 0.5859 0.8834 0.1603; 0.6774 0.9033 0.4204; 0.5810 0.9019 0.6717; 0.6889 0.9064 0.9206; 0.9035 0.1162 0.1232; 0.8609 0.1190 0.3798; 0.8913 0.1143 0.6307; 0.8442 0.1320 0.8697; 0.8318 0.3567 0.1606; 0.9174 0.3632 0.4104; 0.8289 0.3535 0.6644; 0.9082 0.3728 0.9052; 0.8862 0.6158 0.1407; 0.8592 0.6196 0.3898; 0.8972 0.6122 0.6401; 0.8597 0.6510 0.8913; 0.8318 0.8534 0.1620; 0.9259 0.8591 0.4158; 0.8342 0.8539 0.6825"}}, "run_times": ["tighter r²SCAN+rVV10 relaxations of the phases in our DFT code, 6 runs (95 atoms): 58 to 112 s each on 8 vCPUs (AMD EPYC, AMD EPYC 9755).", "one route's r²SCAN+rVV10 relaxations and elastic bands in our DFT code, with starts and steps from PET-MAD, 4 runs (95 atoms): 859 to 1,779 s each on 8 vCPUs (AMD EPYC 9755).", "a search for paths with PET-MAD, and its r²SCAN+rVV10 saddles in our DFT code, 2 runs (95 atoms): 876 to 2,270 s each on 16 vCPUs (AMD EPYC 9755, Intel Xeon 6975P-C).", "r²SCAN+rVV10 single points in our DFT code, with a search for lower electronic states and Bader charges (95 atoms): 2,136 s on 8 vCPUs (AMD EPYC 9755).", "the phases, bands and saddle relaxed again in r²SCAN, in our DFT code, with steps from PET-MAD (95 atoms): 2,479 s on 8 vCPUs (AMD EPYC 9755).", "tighter r²SCAN relaxations of the phases in our DFT code (95 atoms): 387 s on 8 vCPUs (AMD EPYC 9755).", "r²SCAN single points in our DFT code, with a search for lower electronic states (95 atoms): 863 s on 8 vCPUs (AMD EPYC 9755).", "the phases, bands and saddle relaxed again in PBEsol, in our DFT code, with steps from PET-MAD (95 atoms): 1,309 s on 8 vCPUs (AMD EPYC 9755).", "tighter PBEsol relaxations of the phases in our DFT code (95 atoms): 261 s on 8 vCPUs (AMD EPYC 9755).", "PBEsol single points in our DFT code, with a search for lower electronic states (95 atoms): 255 s on 8 vCPUs (AMD EPYC 9755).", "the phases, bands and saddle relaxed again in LDA, in our DFT code, with steps from PET-MAD (95 atoms): 1,681 s on 8 vCPUs (AMD EPYC 9755).", "tighter LDA relaxations of the phases in our DFT code (95 atoms): 191 s on 8 vCPUs (AMD EPYC 9755).", "LDA single points in our DFT code, with a search for lower electronic states (95 atoms): 182 s on 8 vCPUs (AMD EPYC 9755).", "HSE06 single points in our DFT code, with a search for lower electronic states, 2 runs (95 atoms): 18 to 93 s each on one H100.", "r²SCAN+rVV10 single points in our DFT code, with a search for lower electronic states and Berry phases (95 atoms): 3,474 s on 8 vCPUs (AMD EPYC 9755).", "r²SCAN single points in our DFT code, with a search for lower electronic states and Berry phases (95 atoms): 2,613 s on 8 vCPUs (AMD EPYC 9755).", "PBEsol single points in our DFT code, with a search for lower electronic states and Berry phases (95 atoms): 749 s on 8 vCPUs (AMD EPYC 9755).", "LDA single points in our DFT code, with a search for lower electronic states and Berry phases (95 atoms): 653 s on 8 vCPUs (AMD EPYC 9755)."]}